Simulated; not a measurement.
{"formula": "NaAg2AuCl8", "space_group": "P2/m", "property": "magnetic ground state among collinear orders", "method": {"name": "r²SCAN+rVV10", "program": "dft", "known_error": "On insulators without a U in our tests, it told rightly whether a magnet has a net moment or is an antiferromagnet in 124 of 135, missed measured ordered moments by 0.4 μB on average, and gave an order to 9 of 22 that really have none. Its competing phases and elements may have used any of our builds. Put on one zero, their energies agreed within 0.13 meV per atom in nine of ten, but about one magnetic run in fifty ended in another state."}, "notes": ["The moments are spins alone, and a site's is that within a sphere whose radius is about 0.4 of its atom's shortest bond.", "A label such as Cl2 counts that element's sites, in the structure's order.", "The values with spin–orbit coupling rest on a further run, with no atom moved and the spins started along c. All the others leave it out.", "Without a U, the gap in r²SCAN+rVV10 of a compound with moments on an open d shell can be several times too narrow."], "caution": "Some of these results are doubtful; see the notes after them.", "values": {"magnetic_order": "antiferromagnetic", "kind_of_order_is_decided_in_this_method": true, "net_moment_μB_per_formula_unit": 0.0, "site_moments_μB": {"Ag": [0.36, -0.36], "Cl2": [0.26, -0.26]}, "with_spin_orbit": {"sizes_of_spin_moments_μB": {"Ag": 0.36, "Cl": {"from": 0.0, "to": 0.25}}}, "without_it_on_the_same_k_points": {"sizes_of_spin_moments_μB": {"Ag": 0.36, "Cl": {"from": 0.0, "to": 0.26}}}, "list_of_orders": [{"order": "the ground state's order (spins opposed in half of the Ag–Ag pairs at 3.66 Å, none at 5.99 Å and all at 6.92 Å)", "energy_meV_per_magnetic_atom": -12.7}, {"order": "spins opposed in half of the Ag–Ag pairs at 3.66 Å, all at 5.99 Å and none at 6.92 Å", "energy_meV_per_magnetic_atom": -12.6}, {"order": "spins opposed in half of the Ag–Ag pairs at 3.66 Å, all at 5.99 Å and all at 6.92 Å", "energy_meV_per_magnetic_atom": -11.2}, {"order": "spins opposed in half of the Ag–Ag pairs at 3.66 Å, none at 5.99 Å and none at 6.92 Å", "energy_meV_per_magnetic_atom": -11.0}, {"order": "parallel spins", "energy_meV_per_magnetic_atom": 0}, {"order": "spins opposed in all of the Ag–Ag pairs at 3.66 Å, all at 5.99 Å and all at 6.92 Å", "energy_meV_per_magnetic_atom": 22}]}, "structure": {"cell": {"a": 6.005, "b": 7.329, "c": 6.901, "beta": 91.05}, "sites": [["Na", "1a", 0, 0, 0], ["Ag", "2l", 0.5, 0.253, 0.5], ["Au", "1b", 0, 0.5, 0], ["Cl", "2m", 0.279, 0, 0.6379], ["Cl", "2n", 0.2673, 0.5, 0.6231], ["Cl", "4o", 0.2367, 0.2803, 0.1286]], "relaxed_in": "r²SCAN+rVV10", "starting_structure": "a calculated one from the Alexandria database"}, "ground_state": {"method": "r²SCAN+rVV10", "program": "dft", "energy_above_hull_meV_per_atom": 32}, "notes_on_the_results": {"notes": ["By their coarse meshes of k-points, the list's energies can be several meV off.", "The crystal's strongest bonds, judged by their lengths, formed layers before its relaxation, and now form a three-dimensional network.", "Spins are parallel out to 3.62 Å, and opposed in all of the Ag–Ag pairs at 3.71 Å. The spins form (011) layers 2.5 Å apart, two up and two down.", "This is the lowest state found from 22 collinear starts. The list's distances and energies, per Ag, are from rougher runs with fewer k-points, on the structure relaxed from parallel spins. With the two compared states relaxed and with the full k-points, this state lies 15.4 meV per Ag below parallel spins. The list leaves out further states, from −1.6 up."]}}